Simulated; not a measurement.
{"molecule": "SiH2Ph", "what": "The cross section and rate for the ionisation of dihydrido(phenyl)silicon by electrons, with its polarisability, in the gas", "formula": "C6H7Si", "ligands": {"Ph": "phenyl"}, "about": "Each species is calculated as one molecule in vacuum, in its lowest form found. Molecules are chosen to fill series, and some have never been made.", "series": ["The ions of MH2Ph, in the gas", "The ions of SiPhX2, in the gas", "The ions of SiH2X, in the gas", "The ions of SiHₙPh, in the gas"], "method": {"structure": "The lowest form found of the neutral, a doublet, from starts that the learned potential OrbMol-v2 proposed. It was relaxed in ωB97X-D3(BJ), in PySCF.", "cross_section": "The binary-encounter-Bethe (BEB) model of Kim and Rudd (Phys. Rev. A 50, 3954), a formula with no fitted constant, on the binding and kinetic energies of Hartree–Fock orbitals from PySCF 2.15.1. Those are in def2-TZVP. The level with the largest share (95%) of the orbital that ωB97X-D3(BJ)'s ion lacks is moved to ωB97M-V's vertical ionisation energy, as is any that lies above that, and the others keep Hartree–Fock's energies, which are often too deep. The rates depend strongly on those levels, so they're rougher than the peak. It's the total over all the ions that a collision gives, but leaves out excitation followed by autoionisation. Orbitals of like energies are listed together. Atoms beyond Ne have that basis uncontracted, and SBKJC core potentials, after Huo and Kim (Chem. Phys. Lett. 319, 576). Ionisation from those cores is left out.", "on_G₀W₀'s_levels": "The same sum, on ωB97X-D3(BJ)'s orbitals in that basis, with their binding energies from PySCF's G₀W₀ (density-fitted, by analytic continuation), and with no level moved. Each estimates a band of the photoelectron spectrum, without spin–orbit coupling, though beyond about 20 eV a real band often breaks up into satellites. Levels that DFT puts deeper than 40 eV only keep DFT's energies, and are marked so. A level's make-up is Löwdin's, in the free atoms' orbitals. Each spin has levels of its own, which only roughly stand for the ion's multiplets.", "dipole_and_polarisability": "ωB97M-V without its VV10 term, in PySCF, with all electrons in x2c-TZVPPall and diffuse functions. The polarisability is the electronic part alone, from the dipole in small static fields."}, "checks_against_measurements": ["On 13 measured peak cross sections of main-group molecules (etchants, CO2 and halides of Si, Ga, Ge and Sn), BEB on Hartree–Fock's levels is off by a mean of 1.54 Å² (20.6%), and it misses the limits that were set beforehand (20% in values, 50% in their differences, and 85% of those with the right sign). Its mean signed error is -9.8%, and its largest is 3.71 Å². Its differences between related molecules are 38% off, and 10 of the 11 that are clearly not zero have the right sign. On those 13, BEB on G₀W₀'s levels is off by 22.7%, and misses the limits too. On 7 more (alcohols, oxides of nitrogen and C2H2), which are too few to judge, the two are off by 12.5% and 20.6%, or 16.1% and 19.5% with a rough value for SiMe4.", "The rates, and the cross sections away from the peak, aren't checked.", "On 240 measured photoelectron bands up to 20 eV, of 50 small closed-shell molecules with no metal (matched in order), G₀W₀ is off by a mean of 0.24 eV (1.6%) and at most 1.0 eV, which passes the limit of 3% that was set beforehand. On 58 measured first bands of closed shells, many with heavy atoms, G₀W₀ is off by a mean of 0.15 eV (1.3%) and at most 0.5 eV, which passes the limit of 3% that was set beforehand. Radicals' aren't checked.", "On 16 measured polarisabilities (of hydrides, halides, three metallocenes and OsO4), ωB97M-V is off by a mean of 0.31 Å³ (3.6%), which passes the limit of 6% that was set beforehand, as do its trends. It had no case like this one, so this counts as unchecked."], "vertical_ionisation_energy_eV": {"ωB97M-V": 7.41, "PBE0-D3(BJ)": 7.51, "r²SCAN-D4": 7.55, "B2GP-PLYP-D3(BJ)": 7.37, "CCSD(T)": 7.5}, "Hartree–Fock_orbitals_[binding_eV,kinetic_eV,electrons]": [[8.4, 18.8, 1, "moved to the ionisation energy"], [9.9, 28.7, 3], [10.3, 24.6, 1], [12.3, 32.7, 2], [13.1, 17.2, 2], [13.5, 35.7, 2], [13.9, 24.0, 2], [14.9, 31.3, 2], [16.0, 32.1, 2], [17.0, 30.8, 2], [17.0, 38.8, 2], [17.8, 24.0, 1], [18.5, 24.4, 1], [19.5, 21.9, 1], [19.8, 19.6, 1], [22.4, 37.6, 4], [27.6, 41.9, 4], [31.3, 39.0, 2], [305.7, 435.9, 12]], "BEB_cross_section_Å²": {"8 eV": 0.109, "10 eV": 0.515, "12 eV": 1.41, "15 eV": 3.15, "20 eV": 6.59, "30 eV": 11.7, "50 eV": 15.7, "70 eV": 16.4, "100 eV": 15.7, "200 eV": 12.2, "500 eV": 7.05, "1000 eV": 4.25}, "its_peak": {"eV": 70, "Å²": 16.4}, "BEB_rate_coefficient_for_Maxwellian_electrons_m³_per_s": {"kT = 2 eV": {"value": 7.9e-16, "with_the_methods'_highest_and_lowest_ionisation_energies": [7.5e-16, 8e-16]}, "kT = 3 eV": {"value": 4.8e-15, "with_the_methods'_highest_and_lowest_ionisation_energies": [4.7e-15, 4.9e-15]}, "kT = 5 eV": {"value": 2.6e-14, "with_the_methods'_highest_and_lowest_ionisation_energies": [2.6e-14, 2.6e-14]}, "kT = 10 eV": {"value": 1.2e-13, "with_the_methods'_highest_and_lowest_ionisation_energies": [1.2e-13, 1.2e-13]}}, "on_G₀W₀'s_levels": {"G₀W₀_levels_[binding_eV,kinetic_eV,electrons,make-up]": [[7.8, 18.5, 1, "61% Si 3p, 25% C 2p"], [9.4, 29.5, 3, "97% C 2p"], [9.9, 26.1, 1, "80% C 2p"], [11.4, 33.5, 2, "60% C 2p"], [12.3, 20.9, 1, "52% H 1s, 29% Si 3p"], [12.4, 31.6, 2, "50% C 2p, 38% H 1s"], [12.6, 24.0, 1, "48% H 1s, 27% C 2p"], [12.8, 25.4, 2, "92% C 2p"], [13.6, 31.5, 2, "61% C 2p, 26% H 1s"], [14.6, 33.0, 2, "72% C 2p, 25% H 1s"], [15.2, 38.9, 2, "94% C 2p"], [15.5, 33.3, 2, "43% C 2p, 37% H 1s"], [16.5, 23.0, 1, "35% H 1s, 31% C 2p"], [16.7, 24.1, 1, "38% C 2p, 33% H 1s"], [17.8, 21.0, 2, "50% C 2p, 26% H 1s"], [19.7, 38.0, 4, "50% C 2p, 30% C 2s"], [23.6, 42.5, 4, "60% C 2s, 27% C 2p"], [26.4, 39.6, 2, "72% C 2s"], [279.9, 435.4, 12, "99% C 1s", "DFT's"]], "BEB_cross_section_Å²": {"8 eV": 0.0405, "10 eV": 0.523, "12 eV": 1.53, "15 eV": 3.76, "20 eV": 7.87, "30 eV": 13.6, "50 eV": 17.8, "70 eV": 18.4, "100 eV": 17.6, "200 eV": 13.5, "500 eV": 7.76, "1000 eV": 4.66}, "its_peak": {"eV": 67, "Å²": 18.4}, "BEB_rate_coefficient_for_Maxwellian_electrons_m³_per_s": {"kT = 2 eV": 8.4e-16, "kT = 3 eV": 5.5e-15, "kT = 5 eV": 3e-14, "kT = 10 eV": 1.4e-13}, "agreement": "Its first level, at 7.75 eV, is 5% above ωB97M-V's vertical ionisation energy. Its peak is 13% above that on Hartree–Fock's levels, and its rate at kT = 3 eV is 13% above theirs."}, "in_ωB97M-V": {"dipole_moment_D": 1.02, "mean_polarisability_Å³": 15.8}, "atoms_in_ωB97X-D3(BJ)_Å": "Si 0.000 0.000 0.000; H -0.079 1.254 0.800; H 0.522 0.263 -1.370; C 1.670 -2.297 0.142; C 2.399 -3.290 0.796; C 2.465 -3.303 2.192; C 1.805 -2.317 2.930; C 1.080 -1.323 2.274; C 1.004 -1.293 0.869; H 1.625 -2.296 -0.952; H 2.919 -4.058 0.216; H 3.035 -4.082 2.706; H 1.859 -2.323 4.022; H 0.570 -0.552 2.861", "run_times": ["ωB97X-D3(BJ) relaxations of a neutral species, with its vibrations, and its single points in four functionals and with spin–orbit coupling, and its ions at that structure, its Hartree–Fock orbitals and its dipole in small fields, in PySCF (14 atoms): 698 s on 8 vCPUs (AMD EPYC).", "ωB97X-D3(BJ) single points of a neutral and its cation, with the neutral's Hartree–Fock orbitals and G0W0 levels, in PySCF (14 atoms): 137 s on 4 vCPUs (Intel Xeon)."]}